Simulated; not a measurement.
{"formula": "Hf2Pd2GaBi", "space_group": "I-42d", "property": "effective masses", "method": {"name": "r²SCAN without spin–orbit coupling or phonons, as the bare bands' conductivity masses, averaged over each edge's carriers at 300 K", "program": "The DFT code and BoltzTraP2 26.3.1", "known_error": "In our tests against HSE06 with spin–orbit coupling, r²SCAN's mean masses were 8% off for the electrons of 12 semiconductors and 13% off for the holes of nine, which were mostly too light."}, "notes": ["A carrier's mass is the harmonic mean over directions.", "The distance to the next band is the least at one k-point, among the states within 0.1 eV of the edge.", "The remaining notes are on the crystal's structure and ground state.", "Without spin–orbit coupling, the gap in r²SCAN of a compound of Pb, Bi or Po can be far wider than the real one, as it is in PbTe and Bi₂Te₃."], "values": {"electron_mass_mₑ": 0.55, "electron_masses_by_direction_mₑ": {"in the ab plane": 0.42, "along c": 1.4}, "electron_density_of_states_mass_mₑ": 0.68, "effective_density_of_conduction_states_at_300_K_per_cm3": 1.4e+19, "conduction_bottom_at": "Γ", "distance_to_the_next_conduction_band_eV": 0.63, "hole_mass_mₑ": 0.65, "hole_masses_by_direction_mₑ": {"in the ab plane": 0.65, "along c": 0.66}, "hole_density_of_states_mass_mₑ": 1.8, "effective_density_of_valence_states_at_300_K_per_cm3": 6.1e+19, "valence_top_at": "Γ", "distance_to_the_next_valence_band_eV": 0.0}, "structure": {"cell": {"a": 6.305, "c": 12.529}, "sites": [["Hf", "8c", 0, 0, 0.2428], ["Pd", "8d", 0.2382, 0.25, 0.125], ["Ga", "4a", 0, 0, 0], ["Bi", "4b", 0, 0, 0.5]], "relaxed_in": "r²SCAN", "starting_structure": "a calculated one from the Open Quantum Materials Database"}, "ground_state": {"method": "r²SCAN", "program": "dft", "energy_above_hull_meV_per_atom": 11, "magnetic_order": "none"}, "run_times": {"this_property": ["r²SCAN single point with band energies (12 atoms, 5×5×5 k-mesh, bands at 27 k-points): 30 s on 4 vCPUs (AMD EPYC).", "r²SCAN single point with band energies, 5 runs (12 atoms, 5×5×5 k-mesh): from 24 s (bands at 121 k-points) to 61 s (bands at 320 k-points) on 16 vCPUs (AMD EPYC), summing to 3.6 min.", "BoltzTraP2, band interpolation and Boltzmann transport (12 atoms, 7 bands, 623 irreducible k-points): 14 s on 4 vCPUs (AMD EPYC).", "Together these used 61 vCPU-minutes."]}}